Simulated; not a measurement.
{"formula": "Zn2GeO4", "space_group": "R-3", "property": "an insulator's quasiparticle gap, as photoemission measures it", "method": {"name": "a repeat of G₀W₀, starting from the crystal as relaxed in r²SCAN", "program": "VASP 6.6.1", "settings": {"start": "r²SCAN"}, "as_run": ["G₀W₀ was repeated only on a coarser k-mesh and with the smaller bases, with no estimate of the repeat's own error. The corrections for finer meshes and for the largest basis are our DFT code's in both results, and are unchecked."], "by_quantity": ["band gap, least direct gap: G₀W₀ from r²SCAN"], "the_first_calculation_in_general": "One step of many-body perturbation theory corrects a starting functional's band edges for screened exchange and correlation. Excitons, phonons and spin–orbit coupling, which usually lower absorption edges, are left out. Started from r²SCAN it averaged 0.1 eV above 24 simple solids' measured gaps, and started from HSE06 0.3, scattering by 0.2. From r²SCAN, shallow filled d levels left gaps too narrow, by 1.4 eV in CuCl and 0.5 in ZnO, probably partly because our basis is incomplete. Our DFT code calculates the quasiparticle levels. Our own scripts extrapolate them in plane waves and k-points, interpolate the corrections onto the crystal's denser bands, and for heavy atoms may estimate spin–orbit coupling from its effect in r²SCAN."}, "notes": ["VASP repeated G₀W₀ from r²SCAN on the ground state's structure, with its own PAW files, on 1 k-point. VASP also repeated the runs that extrapolate the basis, up to a cutoff of 165 eV in the screening, on a coarse mesh. The corrections for finer meshes and higher cutoffs are our DFT code's."], "caution": "Some of these results are doubtful; see the notes after them.", "structure": {"cell": {"a": 14.249, "c": 9.516}, "sites": [["Zn", "18f", 0.0215, 0.2117, 0.0843], ["Zn", "18f", 0.0243, 0.2152, 0.4172], ["Ge", "18f", 0.0196, 0.2143, 0.7498], ["O", "18f", 0.0027, 0.3279, 0.7485], ["O", "18f", 0.0842, 0.2088, 0.9037], ["O", "18f", 0.0877, 0.2106, 0.5976], ["O", "18f", 0.1015, 0.2142, 0.2501]], "relaxed_in": "r²SCAN", "starting_structure": "a measured one from the Crystallography Open Database"}, "values": {"band_gap_by_G₀W₀_from_r²SCAN_in_eV": 4.88, "least_direct_gap_by_G₀W₀_from_r²SCAN_in_eV": 4.88, "excess_of_the_least_direct_gap_over_the_band_gap_by_G₀W₀_from_r²SCAN_in_eV": 0}, "notes_on_the_results": {"notes": ["Band gap by G₀W₀: 4.88 eV with VASP's runs in place of those of our DFT code, against 4.88 from our DFT code alone.", "G₀W₀ was repeated only on a coarser k-mesh and with the smaller bases, with no estimate of the repeat's own error. The corrections for finer meshes and for the largest basis are our DFT code's in both results, and are unchecked."]}, "run_times": {"this_calculation": ["VASP, G₀W₀@r²SCAN quasiparticle energies with their ground state (42 atoms, 1 k-point, 1,520 bands, 100 eV screening cutoff): 20 min on 16 vCPUs (Intel Xeon).", "VASP, G₀W₀@r²SCAN quasiparticle energies with their ground state, 2 runs (42 atoms, 1 k-point): 17 min (1,620 bands, 105 eV screening cutoff) and 6.7 h (2,940 bands, 165 eV screening cutoff) on 60 vCPUs (AMD EPYC).", "Together these used 427 vCPU-hours."]}}